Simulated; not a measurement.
{"formula": "Ta2WCu", "space_group": "P4/mmm", "property": "orbital make-up of the electronic states", "method": {"name": "r²SCAN, with Löwdin's projections of the states", "program": "our DFT code", "known_error": "In our tests on 61 crystals, our DFT code and VASP agreed within 0.05 eV on a centre and 1 point on a share nine times in ten, but another choice of orbitals often changes a share by 10 to 60% of itself, and typically moves a centre by 0.1 eV, or by 0.3 for an early metal's d and 0.7 for a metal's p."}, "notes": ["Our DFT code projects the states on free atoms' orbitals, made orthogonal by Löwdin's method, and our own script averages over energy, so counts and shares are approximate.", "A shell's centre is the mean energy of the middle 80% of its filled states, over all its element's atoms, and its marks are the means around their 10% and 90% points. Its count includes its share of the bonds, so a formally empty shell has one too.", "Energies are from the Fermi level, and states are counted down to −12 eV, or −17 for Ta 5d and W 5d. A shell may have gaps between its marks, so its centre is a mean and needn't be a level. Weight in a distant band can pull a mark far out, and the centre too.", "Densities of states are of both spins, and are converged to about 5%, except beside narrow peaks and in dips. Those at the Fermi level are averaged over about 0.1 eV, so beside a steep edge they take in its tail.", "The rest of the states lies in shells that aren't named, such as most elements' outer s, or in no orbital, as between the atoms. Most metals' empty p shells aren't projected on, so their neighbours' counts and shares take in part of that weight.", "These states are calculated without spin–orbit coupling, which would split Ta 5d and W 5d."], "structure": {"cell": {"a": 3.254, "c": 6.019}, "sites": [["Ta", "2g", 0, 0, 0.2529], ["W", "1c", 0.5, 0.5, 0], ["Cu", "1d", 0.5, 0.5, 0.5]], "relaxed_in": "r²SCAN", "starting_structure": "a calculated one from the Alexandria database"}, "values": {"filled_shells": {"Ta 5d": {"electrons_per_atom": 4.0, "centre_eV": -2.42, "lower_mark_eV": -4.8, "upper_mark_eV": -0.4}, "W 5d": {"electrons_per_atom": 5.1, "centre_eV": -2.36, "lower_mark_eV": -4.6, "upper_mark_eV": -0.7}, "Cu 3d": {"electrons_per_atom": 9.6, "centre_eV": -3.46, "lower_mark_eV": -4.4, "upper_mark_eV": -2.1}}, "states_at_the_fermi_level_per_eV_per_atom": 0.93, "mean_states_per_eV_per_atom_in_ranges_from_the_fermi_level": {"−1.5 to 0 eV": 0.88, "−0.3 to 0 eV": 0.87, "0 to 0.3 eV": 0.7, "0 to 1.5 eV": 0.54}, "shares_at_the_fermi_level_percent": {"Ta 5d": 57, "W 5d": 18, "Cu 3d": 7, "the rest": 18}, "states_at_the_fermi_level_per_eV_per_atom_of_its_element": {"Ta 5d": 1.07, "W 5d": 0.67, "Cu 3d": 0.25}}, "ground_state": {"method": "r²SCAN", "program": "our DFT code", "energy_above_hull_meV_per_atom": 94, "magnetic_order": "none"}, "notes_on_the_results": {"notes": ["Within 1.5 eV of the Fermi level the density of states, per eV and atom and averaged over about 0.1 eV, is highest (1.03) at the lower end of that range. Within 1.5 eV of the Fermi level it is lowest (0.28) at +0.50 eV."]}, "run_times": {"this_property": ["Our DFT code, r²SCAN single point with density of states (4 atoms, 726 k-points, 4,400-point k-mesh for the density of states): 21 s on 4 vCPUs (AMD EPYC)."]}}